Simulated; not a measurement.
{"formula": "Rb2NiMnBr6", "space_group": "Fm-3m", "property": "refractive index and optical absorption", "method": {"name": "r²SCAN+U+rVV10 by independent particles, moved to HSE06's gap, without excitons, local fields, phonons or spin–orbit coupling", "program": "dft", "known_error": "We have no test on magnets, and in our tests on 54 other crystals with direct gaps over 1.2 eV, it missed the refractive index measured below the gap by 3% on average."}, "notes": ["In a magnet one shift for all transitions is crude, and those within an ion's own shell, which colour many such crystals, are missing.", "The onsets share the error of HSE06's gap. In our tests on 44 magnetic insulators of 3d metals, HSE06 missed the measured gap, mostly an edge of absorption, by 0.7 eV on average, and was usually too wide.", "The remaining notes are on the crystal's structure and ground state.", "In our tests on five chlorides and bromides, the gap in r²SCAN with a U was up to 1.5 eV too narrow.", "r²SCAN+U+rVV10 can choose the wrong magnetic order, or give one to a crystal that really has none."], "caution": "Some of these results are doubtful; see the notes after them.", "structure": {"cell": {"a": 10.429}, "sites": [["Rb", "8c", 0.25, 0.25, 0.25], ["Ni", "4a", 0, 0, 0], ["Mn", "4b", 0.5, 0.5, 0.5], ["Br", "24e", 0.2455, 0, 0]], "relaxed_in": "r²SCAN+U+rVV10 (U = 2.4 eV on Ni and 1.7 eV on Mn)", "starting_structure": "a calculated one from the Alexandria database"}, "values": {"refractive_index_at_long_wavelengths": 1.96, "electronic_permittivity": 3.83, "refractive_index_at_589_nm": 2.05, "abbe_number": null, "onset_of_direct_absorption_at_1_per_μm_eV": 3.08, "onset_above_band_gap_eV": 0.5, "onset_of_direct_absorption_at_10_per_μm_eV": 3.16, "direct_absorption_at_589_nm_per_μm": 0, "efficiency_of_an_ideal_solar_cell_0.5_μm_thick_by_direct_absorption_percent": 3.3}, "ground_state": {"method": "r²SCAN+U+rVV10", "program": "dft", "energy_above_hull_meV_per_atom": 36, "magnetic_order": "ferrimagnetic"}, "notes_on_the_results": {"notes": ["Every transition is moved up by 0.79 eV, which makes the least direct gap 2.65 eV, as in HSE06. The band gap in HSE06 is 2.59 eV, and without phonons nothing is absorbed between the two.", "The transition across r²SCAN+U+rVV10's least direct gap, at X, is forbidden or nearly so: its Kane energy 2|p|²/m is under 0.01 eV. The first transition at that point whose mean Kane energy is 1 eV or more lies 2.56 eV higher.", "Direct absorption that is under 1 per μm, but can still matter in a thick piece, begins at the least direct gap of 2.65 eV.", "Up to 10 eV, the mean ε₂, smoothed by 0.1 eV, has peaks of 2.6 at 3.4 eV, 2.6 at 5.6 eV, 1.6 at 6.7 eV and 5.6 at 9.1 eV.", "The index rises by 0.0988 from 656 to 486 nm, for an Abbe number of 10.6, which doesn't count, since the crystal absorbs at or near those wavelengths.", "Sunlight (AM1.5G) offers 5.2 mA/cm² above the band gap of 2.59 eV, of which a film 500 nm thick on a mirror, with no reflection at its front, absorbs 1.6 by direct transitions. With only the radiative loss of a perfect absorber with that gap, a film's efficiency would be 3.3%."]}, "run_times": {"this_property": ["HSE06 single point with band energies (10 atoms, 3×3×3 k-mesh, bands at 3 k-points, spin-polarised): 27 s on 16 vCPUs (Intel Xeon).", "r²SCAN+U+rVV10 single point with independent-particle optics (10 atoms, 5×5×5 k-mesh, 109 bands, k·p interpolation between the k-points, spin-polarised): 76 s on 4 vCPUs (Intel Xeon).", "r²SCAN+U+rVV10 single point with independent-particle optics (10 atoms, 5×5×5 k-mesh, 1 k-point for the optics, 29 empty bands, spin-polarised): 60 s on 4 vCPUs (Intel Xeon).", "Together these used 16 vCPU-minutes."]}}